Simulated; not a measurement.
{"formula": "C5H4CdN2O5", "space_group": "P2_1/c", "property": "relaxed structure and formation energy", "method": {"name": "r²SCAN+rVV10", "program": "dft", "known_error": "On molecular and organic crystals with hydrogen in our tests, none with a Hubbard U, it put 14 formation energies 0.1 eV per atom below their measured enthalpies, and made volumes 5% too small, on average. Its competing phases and elements may have used any of our builds. Put on one zero, their energies agreed within 0.13 meV per atom in nine of ten, but about one magnetic run in fifty ended in another state."}, "notes": ["The hull is built from a list of measured and predicted phases of these elements, in the same method. Most of those were relaxed by a learned potential and then loosely by DFT, which in a few left the potential's cell as it was.", "The formation energy leaves out zero-point energy, which matters with so much hydrogen, and in our tests those of compounds rich in N–H bonds lay 0.06 to 0.19 eV per atom below their measured enthalpies.", "An organic compound can lie far above the hull and still keep, since its bonds change only over high barriers.", "The groups are judged by their atoms' distances, and leave out bonds to metals.", "A label such as C1 counts that element's sites, in the structure's order.", "The formation energy is relative to hcp Cd, graphite, O₂ molecules, N₂ molecules and H₂ molecules.", "Our list of phases has no other structure of this formula, so none was compared.", "The gap in r²SCAN+rVV10 is typically 20 to 30% too narrow, by our tests."], "structure": {"cell": {"a": 6.275, "b": 9.92, "c": 10.862, "beta": 109.76}, "sites": [["Cd", "4e", 0.0557, 0.0693, 0.1684], ["C", "4e", 0.0872, 0.2186, 0.8958], ["C", "4e", 0.1874, 0.1544, 0.4618], ["C", "4e", 0.2378, 0.5617, 0.9625], ["C", "4e", 0.3102, 0.1176, 0.5895], ["C", "4e", 0.4264, 0.1887, 0.7141], ["O", "4e", 0.0155, 0.2176, 0.7737], ["O", "4e", 0.0721, 0.1164, 0.9636], ["O", "4e", 0.3187, 0.6271, 0.4331], ["O", "4e", 0.4082, 0.1833, 0.2164], ["O", "4e", 0.458, 0.6166, 0.6931], ["N", "4e", 0.1471, 0.0409, 0.3849], ["N", "4e", 0.3367, 0.5193, 0.0855], ["H", "4e", 0.2368, 0.6655, 0.9322], ["H", "4e", 0.3848, 0.6214, 0.5291], ["H", "4e", 0.4379, 0.6206, 0.3949], ["H", "4e", 0.4269, 0.5804, 0.1635]], "relaxed_in": "r²SCAN+rVV10", "before_relaxation": {"source": "a measured one from the Crystallography Open Database", "space_group": "P2_1/c", "cell": {"a": 6.591, "b": 9.95, "c": 10.815, "beta": 110.19}, "sites": [["Cd", "4e", 0.0517, 0.0696, 0.1682], ["C", "4e", 0.0755, 0.2189, 0.8924], ["C", "4e", 0.1798, 0.1558, 0.4619], ["C", "4e", 0.2429, 0.5573, 0.9666], ["C", "4e", 0.3047, 0.1246, 0.5896], ["C", "4e", 0.4162, 0.2015, 0.713], ["O", "4e", 0.0153, 0.2188, 0.7706], ["O", "4e", 0.0474, 0.1195, 0.9585], ["O", "4e", 0.3128, 0.6144, 0.4276], ["O", "4e", 0.3932, 0.1712, 0.2099], ["O", "4e", 0.4683, 0.6353, 0.6923], ["N", "4e", 0.1452, 0.0409, 0.386], ["N", "4e", 0.3401, 0.5119, 0.0888], ["H", "4e", 0.2438, 0.6466, 0.9413], ["H", "4e", 0.3727, 0.619, 0.5107], ["H", "4e", 0.4084, 0.609, 0.392], ["H", "4e", 0.4124, 0.5596, 0.1557]]}}, "values": {"formation_energy_eV_per_atom": -0.741, "energy_above_hull_meV_per_atom": 119, "cohesive_energy_eV_per_atom": 5.04, "band_gap_eV": 3.31, "gap_is_direct": true, "least_direct_gap_eV": 3.31, "density_g_per_cm3": 2.97, "volume_Å3_per_atom": 9.36, "magnetic_order": "none", "covalent_groups_of_non_metals_per_formula_unit": {"C5H2N2O4": 1, "H2O": 1}, "dimensions_of_bonding": 2, "is_polar": false, "nearest_neighbours_Å": {"O–H": 0.97, "N–H": 1.04, "C–H": 1.08, "C–O": 1.25, "C–N": 1.32, "Cd–N": 2.24}, "neighbours": {"Cd": "1 N at 2.24 Å and 7 O (5 at 2.30 to 2.46 and 2 at 2.98 to 3.06 Å)", "C1 and C5": "2 O at 1.25 to 1.28 Å (122 to 126° apart) and 1 C at 1.48 Å", "C2 and C4": "1 N at 1.37 Å and 2 C at 1.39 to 1.48 Å", "C3": "1 H at 1.08 Å and 2 N at 1.32 and 1.34 Å (N–C–N 110°)", "O1": "1 C at 1.25 Å and 2 Cd at 2.46 and 2.98 Å", "O2": "1 C at 1.28 Å and 2 Cd at 2.31 Å", "O3": "2 H at 0.97 and 0.99 Å (110° apart) and 1 Cd at 2.30 Å", "O4": "1 C at 1.28 Å and 1 Cd at 2.38 Å (C–O–Cd 123°)", "O5": "1 C at 1.25 Å", "N1": "2 C at 1.32 and 1.37 Å (107° apart) and 1 Cd at 2.24 Å", "N2": "1 H at 1.04 Å and 2 C at 1.34 and 1.37 Å (C–N–C 109°)", "H1": "1 C at 1.08 Å", "H2": "1 O at 0.99 Å, facing 1 O at 1.68 Å (O–H···O 171°)", "H3": "1 O at 0.97 Å, facing 1 O at 1.89 Å (O–H···O 152°)", "H4": "1 N at 1.04 Å, facing 1 O at 1.70 Å (N–H···O 175°)"}, "shortest_distances_of_other_pairs_Å": {"Cd–C": 3.0, "Cd–Cd": 3.75}, "lowest_mixture_of_other_formulas": [{"formula": "CdCO3", "space_group": "R-3c", "share_of_atoms": 0.294, "formation_energy_eV_per_atom": -1.547, "structure_is_from": "the Materials Project"}, {"formula": "NH4HCO3", "space_group": "Pccn", "share_of_atoms": 0.294, "formation_energy_eV_per_atom": -0.965, "structure_is_from": "the Materials Project"}, {"formula": "C", "share_of_atoms": 0.191}, {"formula": "NH4CH2O2N", "space_group": "Ibam", "share_of_atoms": 0.162, "formation_energy_eV_per_atom": -0.731, "structure_is_from": "the Materials Project"}, {"formula": "N2", "space_group": "P4_2/mnm", "share_of_atoms": 0.059, "formation_energy_eV_per_atom": -0.047, "structure_is_from": "the Materials Project"}], "energy_above_that_mixture_meV_per_atom": 119}, "measured": ["Measured at 295 K: a = 6.591 Å, b = 9.950 Å, c = 10.815 Å and β = 110.19° (Zhang et al., Acta Crystallographica E, 2007; COD 2213202). The relaxed volume is 4.4% smaller. In the measured cell, the relaxed fractional coordinates put every atom within 0.24 Å of its measured place.", "Measured: volume 9.79 Å³/atom (295 K, diffraction)."], "notes_on_the_results": {"notes": ["DFT reaches this structure both by itself and after a learned potential has taken the relaxation's first steps. No distortion of lower symmetry was looked for, except any that an order of spins or orbitals brings, so the crystal may be unstable against one.", "Through its 7 O and 1 N, Cd shares an edge with 1 Cd, and corners with 2 Cd. That count leaves out C.", "The strongest bonds, judged by their lengths, form layers, and the shortest contact between those is O–H at 1.68 Å. Between atoms other than H it is O–O at 2.66 Å.", "The relaxed crystal is itself among the listed phases, and the Materials Project or the COD lists a sample in its space group.", "No moments survive from a start with parallel spins.", "The band gap is direct, at Γ."]}, "run_times": {"relaxation_and_ground_state": ["The learned potential PET-MAD, first guess at the structure, which DFT may not use (68 atoms): 28 s on 4 vCPUs (AMD EPYC).", "r²SCAN+rVV10 single point, 2 runs (68 atoms, 20 k-points, spin-polarised): 17 to 20 s each on 16 vCPUs (AMD EPYC).", "r²SCAN+rVV10 relaxation, 4 runs (68 atoms): from 19 s (12 k-points, 7 steps) to 51 s (20 k-points, 14 steps) on 16 vCPUs (AMD EPYC), summing to 2.0 min.", "r²SCAN+rVV10 single point with band energies, 2 runs (68 atoms, 20 k-points): 13 s (bands at 6 k-points) and 29 s (bands at 57 k-points) on 16 vCPUs (AMD EPYC).", "Together these used 55 vCPU-minutes."]}}